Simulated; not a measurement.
{"formula": "Au(SeO3)Cl", "space_group": "P-1", "property": "point defect", "of": {"defect": "S on O's site", "site": ["O", "2i", 0.0864, 0.0043, 0.6831]}, "method": {"name": "DD-RSH-CAM supercell at one k-point, with the atoms held where r²SCAN+rVV10 left them after a search in PBEsol, and corrected for its size", "program": "VASP 6.6.1, with our DFT code for the band gap and the permittivities, and pydefect 0.10.1 for the correction"}, "notes": ["VASP then ran DD-RSH-CAM on four of the defect's structures and on the perfect cell, with the atoms held. Those are the states that were stable in r²SCAN or might become so, and the hybrid hasn't tested any other charge. The valence-band top is the perfect cell's highest level, moved by r²SCAN's step from its k-point to the true top, and the gap of 3.9 eV is DD-RSH-CAM's by our DFT code. These values leave out spin–orbit coupling, which hardly changes the ground state's gap. DD-RSH-CAM's share of exact exchange falls from 100% at short range to 22% at long range, which is the inverse of the crystal's electronic permittivity, and is half way between at 0.4 Å. Where a band edge is made of d levels whose shell isn't full, DD-RSH-CAM's gap can be far too wide: by 1 to 3 eV in the monoxides from MnO to NiO (Liu et al., 2020, J. Phys.: Condens. Matter 32, 015502). In our tests it is 0.7 eV too wide in TiO₂, whose shell is empty, and in LiCoO₂, whose cobalt has no moment, it is 6.5 eV where HSE06 gives 4.2.", "An electron that might trap itself beside it wasn't sought. Only the nearest neighbours are listed, so longer bonds may be left out.", "The remaining notes are on the crystal's structure and ground state.", "In our tests on compounds of Rh, Ir, Pd, Pt or Au with oxygen or a halogen, the gap in r²SCAN+rVV10 was typically 30 to 50% narrower than HSE06's, which may itself be too wide."], "caution": "Some of these results are doubtful; see the notes after them.", "values": {"host_band_gap_eV": 3.94, "stable_charges": [2, 1, 0], "transition_levels": [{"charges": "+2/+1", "above_valence_band_eV": 0.49, "below_conduction_band_eV": 3.45}, {"charges": "+1/0", "above_valence_band_eV": 1.05, "below_conduction_band_eV": 2.88}]}, "structure": {"cell": {"a": 4.171, "b": 9.725, "c": 10.543, "alpha": 80.25, "beta": 87.65, "gamma": 86.92}, "sites": [["Au", "1a", 0, 0, 0], ["Au", "1b", 0, 0, 0.5], ["Au", "2i", 0.003, 0.5801, 0.1864], ["Se", "2i", 0.2212, 0.7134, 0.8982], ["Se", "2i", 0.3072, 0.1337, 0.7263], ["Cl", "2i", 0.2719, 0.1992, 0.432], ["Cl", "2i", 0.357, 0.497, 0.654], ["O", "2i", 0.0288, 0.7628, 0.2457], ["O", "2i", 0.0864, 0.0043, 0.6831], ["O", "2i", 0.0695, 0.3982, 0.1261], ["O", "2i", 0.0886, 0.1706, 0.0699], ["O", "2i", 0.3447, 0.6468, 0.0502], ["O", "2i", 0.3766, 0.0459, 0.8788]], "relaxed_in": "r²SCAN+rVV10", "starting_structure": "a measured one from the Crystallography Open Database"}, "ground_state": {"method": "r²SCAN+rVV10", "program": "our DFT code", "energy_above_hull_meV_per_atom": 0, "magnetic_order": "none"}, "notes_on_the_results": {"notes": ["Charges from +2 to −2 were calculated, in a supercell of 72 atoms whose images lie 10.8 Å apart. There, at one mean-value k-point, away from Γ, VASP relaxed 19 defect structures with PBEsol, and then, with r²SCAN+rVV10, the best at each charge that the defect held. A relaxation stops, often at its first step in the second functional, once it is predicted to gain under 4 meV more in the first or 8 meV in the second, and that gain is counted. One that runs out of steps may have up to 50 meV left. The size correction (after Kumagai and Oba) uses a static permittivity of 4.0 to 8.3 by axis. Of three sites it is on the one that is lowest at a charge of 0, by 0.11 and 0.19 eV in PBEsol. Its other charges were started only there, and on another site its levels may differ. Of the six sites that O has, only three were calculated.", "As the Fermi level rises through the gap, the defect's charge goes from +2 to +1, then 0. (+2/+1) lies 0.49 eV above the valence-band top and 3.45 eV below the conduction-band bottom. (+1/0) lies 1.05 eV above the valence-band top and 2.88 eV below the conduction-band bottom. No negative state was found to be stable in the gap.", "Counting from the valence-band top, the study from r²SCAN+rVV10's energies, in HSE06's gap of 2.8 eV, has (+2/+1) at 0.04 eV; (+1/0) at 0.58 eV. That puts (+2/+1) 2.72 eV and (+1/0) 2.18 eV below HSE06's conduction-band bottom.", "At a charge of 0, it has 1 Se at 2.21 Å and 1 Au at 2.23 Å, where O had 1 Se at 1.73 Å and 1 Au at 1.99 Å, and lies 0.5 Å off the site. At a charge of +1, with one unpaired electron and 61% of the atoms' spin on one S, it has 1 Au at 2.21 Å and 1 Se at 2.29 Å, where O had 1 Se at 1.73 Å and 1 Au at 1.99 Å, and lies 0.5 Å off the site. At a charge of +2, it has 1 Cl at 2.12 Å and 1 Au at 2.26 Å, where O had 1 Se at 1.73 Å and 1 Au at 1.99 Å (of which 1 Se is now 2.75 Å away), and lies 1.3 Å off the site.", "At a charge of +2, DD-RSH-CAM leaves a force of 1.2 eV/Å, net of any in the perfect cell, on an atom, so that state might gain up to some tenths of an eV by relaxing."], "on_the_method": {"known_error": "This sort of defect wasn't checked systematically, but donors' levels deeper than 0.1 eV were 0.4 eV from measured ones on average, and anion vacancies' 0.2 eV."}}, "run_times": {"this_property": ["Our DFT code, r²SCAN DFPT permittivity and Born charges with their ground state (24 atoms, 40 k-points, further k-points of its own for the field's response): 2.5 min on 16 vCPUs (Intel Xeon).", "Our DFT code, RPA@r²SCAN dielectric matrix at one q-point with its ground state (24 atoms, 2 k-points, 1,755 empty bands, 150 eV screening cutoff): 42 s on 16 vCPUs (AMD EPYC).", "Our DFT code, DD-RSH-CAM single point (24 atoms, 24 k-points): 4.8 min on 16 vCPUs (Intel Xeon).", "Our DFT code, DD-RSH-CAM's screened stand-in single point with band energies (24 atoms, 24 k-points, bands at 1 k-point): 7.4 min on 16 vCPUs (AMD EPYC).", "Our DFT code, r²SCAN single point (24 atoms, 24 k-points): 25 s on 4 vCPUs (AMD EPYC).", "Our DFT code, r²SCAN single point (24 atoms, 96 k-points): 20 s on 16 vCPUs (AMD EPYC).", "Our DFT code, r²SCAN single point with band energies, 3 runs (24 atoms, 24 k-points): from 13 s (bands at 30 k-points) to 21 s (bands at 109 k-points) on 16 vCPUs (AMD EPYC), summing to 54 s.", "Our DFT code, HSE06 single point with band energies (24 atoms, 24 k-points, bands at 1 k-point): 4.6 min on 16 vCPUs (Intel Xeon).", "Our DFT code, r²SCAN single point with band energies (24 atoms, 56 k-points, bands at 4 k-points): 14 s on 16 vCPUs (Intel Xeon).", "Our DFT code, r²SCAN DFPT Γ-point phonons, permittivity and Born charges with their ground state (24 atoms, 40 k-points, further k-points of its own for the field's response): 4.0 min on 16 vCPUs (Intel Xeon).", "pydefect, finite-size charge corrections, 23 runs: 2 to 6 s each on 4 vCPUs, summing to 62 s.", "Its runs, timed or not, include those on the perfect crystal, and the semilocal search for the defect's structures."]}}